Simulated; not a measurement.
{"formula": "K3Cu3Th2S7", "space_group": "Cmcm", "property": "relaxed structure and ground state", "method": {"name": "PBE", "program": "VASP 6.6.1", "in_general": "The crystal is relaxed with density functional theory in VASP, a plane-wave PAW code, using PBE, a GGA functional, with spin. DFT starts from a learned potential's guess (PET-MAD or PET-OMat) where that lies near the starting structure, and from the starting structure too where the guess goes far. A few collinear magnetic orders are tried wherever a moment survives, and the relaxation keeps the starting symmetry unless such an order lowers it. All this is at 0 K, for perfectly ordered crystals, without zero-point energy, spin–orbit coupling, a Hubbard U or long-range dispersion forces. VASP gives the energies, forces and stresses, and our own optimiser moves the atoms and the cell, with the stress corrected for the finite cutoff.", "caveats": ["Its structure was published in Pbcn, which lies within 0.1 Å of Cmcm, the group used here."]}, "notes": ["Thorium has no stable isotope, so this crystal is radioactive."], "values": {"volume_Å3_per_atom": 24.23, "density_g_per_cm3": 4.55, "formation_energy_eV_per_atom": -1.335, "band_gap_eV": 1.4, "least_direct_gap_eV": 1.4, "magnetic_order": "none"}, "structure": {"cell": {"a": 4.074, "b": 14.43, "c": 24.729}, "sites": [["K", "4c", 0, 0.0682, 0.25], ["K", "8f", 0, 0.4525, 0.5634], ["Cu", "4c", 0, 0.3393, 0.25], ["Cu", "8f", 0, 0.2632, 0.0375], ["Th", "8f", 0, 0.191, 0.6418], ["S", "4c", 0, 0.7486, 0.25], ["S", "8f", 0, 0.1433, 0.5321], ["S", "8f", 0, 0.1833, 0.1202], ["S", "8f", 0, 0.4318, 0.1725]], "relaxed_in": "PBE", "starting_structure": "a calculated one from the Materials Project", "before_relaxation": {"space_group": "Cmcm", "cell": {"a": 4.068, "b": 14.262, "c": 24.76}, "sites": [["K", "4c", 0, 0.0692, 0.25], ["K", "8f", 0, 0.4539, 0.5622], ["Cu", "4c", 0, 0.3406, 0.25], ["Cu", "8f", 0, 0.2633, 0.0376], ["Th", "8f", 0, 0.1908, 0.6419], ["S", "4c", 0, 0.7488, 0.25], ["S", "8f", 0, 0.1426, 0.5326], ["S", "8f", 0, 0.1825, 0.12], ["S", "8f", 0, 0.4334, 0.1726]]}}, "measured": ["Measured at an unlisted temperature, in space group Pbcn: a = 4.051 Å, b = 14.023 Å and c = 24.633 Å (Selby et al., Inorganic Chemistry, 2005; COD 4309517). The relaxed volume is 3.9% larger. The relaxed crystal is more symmetric than the measured one: its cell's shape differs by strains of up to 1.6%, and its atoms are displaced by up to 0.07 Å. The measured crystal has twice as many atoms in its primitive cell."], "notes_on_the_results": {"notes": ["Relaxed K₃Cu₃Th₂S₇: space group Cmcm, 30 atoms in the primitive cell, 24.23 Å³ per atom, 4.55 g/cm³", "Neighbours: K1 has 8 S (2 at 3.31, 4 at 3.42 and 2 at 3.61 Å). K2 has 7 S at 3.16 to 3.51 Å and 1 K at 3.42 Å. Cu1 has 4 S (2 at 2.33 and 2 at 2.42 Å) and 4 Th at 3.39 Å [CuS₄ tetrahedron, angles 108 to 115°]. Cu2 has 4 S (1 at 2.35, 1 at 2.44 and 2 at 2.45 Å), 2 Cu at 2.78 Å and 2 Th at 3.35 Å [CuS₄ tetrahedron, angles 105 to 113°]. Th has 6 S (2 at 2.78, 1 at 2.80 and 3 at 2.81 Å) and 4 Cu (2 at 3.35 and 2 at 3.39 Å) [ThS₆ octahedron, angles 86 to 96°]. S1 has 2 Cu at 2.42 Å (115° apart), 2 Th at 2.81 Å and 2 K at 3.31 Å. S2 has 3 Cu (1 at 2.44 and 2 at 2.45 Å), 1 Th at 2.80 Å and 4 K (2 at 3.41 and 2 at 3.51 Å). S3 has 1 Cu at 2.35 Å, 2 Th at 2.78 Å and 3 K (2 at 3.16 and 1 at 3.61 Å). S4 has 1 Cu at 2.33 Å, 2 Th at 2.81 Å and 3 K (1 at 3.17 and 2 at 3.42 Å). The shortest K–Cu distance is 3.70 Å.", "Formation energy: −1.335 eV per atom, from bcc K (space group Im-3m), fcc Cu (space group Fm-3m), fcc Th (space group Fm-3m) and orthorhombic S₈ (space group Fddd).", "Magnetism: no moments survive from a start with parallel spins.", "Band gap (PBE): 1.40 eV, direct, at the zone-boundary point k = (0, 1, 0). Here k is in the reciprocal axes of the conventional cell."]}, "run_times": {"this_calculation": ["The learned potential PET-MAD, first guess at the structure, which DFT may not use (30 atoms): 20 s on 4 vCPUs (AMD EPYC).", "VASP, PBE single point, 2 runs (30 atoms): 4.2 min (12 k-points, spin-polarised, light settings) and 10 min (40 k-points) on 32 vCPUs (AMD EPYC).", "The learned potential PET-OMat, finite-difference Hessian to precondition DFT's relaxation (30 atoms): 11 s on 4 vCPUs (Intel Xeon).", "VASP, PBE relaxation (30 atoms, 12 k-points, 4 steps): 7.2 min on 32 vCPUs (Intel Xeon).", "VASP, PBE single point with band energies (30 atoms, 20 k-points, bands at 59 k-points): 14 min on 32 vCPUs (AMD EPYC).", "Together these used 19 vCPU-hours."]}}